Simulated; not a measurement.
{"formula": "CuScS2", "space_group": "P3m1", "property": "electronic permittivity and Born charges", "method": {"name": "HSE06 perturbation theory, with the ions held, on the structure from r²SCAN", "program": "dft", "known_error": "In our tests of HSE06 on 19 crystals without moments, the electronic permittivity was typically 2% from the measured one, and at worst 35% too low."}, "notes": ["The indices and the reflectance, at normal incidence, hold well below the gap and above the vibrations, and the polarisability is by Clausius and Mossotti's relation. A single permittivity is a mean over directions, and the single index and the reflectance follow from the mean electronic permittivity. The principal indices are listed lowest first, and the birefringence is their spread.", "Tensors have x along a and y in the plane of a and b, and a Born tensor is that of the atom at its site's listed position, with a row for each direction of the field. An element's sites are numbered in the structure's order.", "The structure's stability wasn't tested in HSE06.", "The remaining notes are on the crystal's structure and ground state.", "r²SCAN puts Cu's and Ag's filled d levels too high, so such a compound's gap is typically 0.6 to 1.1 eV too narrow, and can close."], "caution": "Some of these results are doubtful; see the notes after them.", "structure": {"cell": {"a": 3.734, "c": 5.998}, "sites": [["Cu", "1a", 0, 0, 0], ["Sc", "1b", "1/3", "2/3", 0.3988], ["S", "1a", 0, 0, 0.6232], ["S", "1c", "2/3", "1/3", 0.1401]], "relaxed_in": "r²SCAN", "starting_structure": "a measured one from the Crystallography Open Database"}, "values": {"electronic_permittivity": 7.63, "refractive_index": 2.76, "principal_refractive_indices": [2.731, 2.779, 2.779], "birefringence": 0.048, "reflectance_below_the_gap": 0.219, "electronic_polarisability_Å3_per_formula_unit": 11.9, "electronic_permittivity_tensor": [[7.72, 0, 0], [0, 7.72, 0], [0, 0, 7.46]], "born_charges_e": [{"site": "Cu", "mean": 0.7, "tensor": [[0.7, 0, 0], [0, 0.7, 0], [0, 0, 0.71]]}, {"site": "Sc", "mean": 3.84, "tensor": [[4.34, 0, 0], [0, 4.34, 0], [0, 0, 2.83]]}, {"site": "S1", "mean": -2.28, "tensor": [[-2.46, 0, 0], [0, -2.46, 0], [0, 0, -1.91]]}, {"site": "S2", "mean": -2.26, "tensor": [[-2.58, 0, 0], [0, -2.58, 0], [0, 0, -1.63]]}]}, "ground_state": {"method": "r²SCAN", "program": "dft", "energy_above_hull_meV_per_atom": 0, "magnetic_order": "none"}, "notes_on_the_results": {"notes": ["Where the gap without exact exchange is narrow or closed, as it is here, HSE06's electronic permittivity can be far off."]}, "run_times": {"this_property": ["HSE06 single point (4 atoms, 75 k-points): 6 s on 16 vCPUs (AMD EPYC).", "HSE06 DFPT permittivity and Born charges with their ground state (4 atoms, 75 k-points, 600-point k-mesh for the field's response in a reduced basis, 32-point k-mesh for the exact exchange in that response): 5.6 min on 16 vCPUs (AMD EPYC).", "Together these used 91 vCPU-minutes."]}}